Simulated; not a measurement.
{"formula": "NiIrCu14", "space_group": "Amm2", "property": "Bader charges", "method": {"name": "r²SCAN, with Bader's analysis of the density", "program": "our DFT code", "known_error": "In our tests on over 100 crystals, our DFT code's and VASP's mean charges of an element differed by 0.01 e in the median, and by about 0.3 e at most, in perchlorates, where our DFT code's match a calculation with all the electrons."}, "notes": ["Sites are numbered by element in the order of the structure's list, and are given only where an element's atoms differ by 0.05 e or more.", "A Bader charge is not an oxidation state: in a salt it's usually smaller, and in an alloy it also counts how the atoms share the space.", "Our own script averages the atoms' charges, and gives any maximum of the density on a bond between two like atoms of a non-metal or metalloid to those atoms.", "Electrons between the atoms, as in an electride, count as an atom's unless the density has a maximum there.", "The values leave out spin–orbit coupling."], "caution": "The crystal's structure or ground state is in some doubt; see the notes after the results.", "structure": {"cell": {"a": 8.299, "b": 5.082, "c": 8.803}, "sites": [["Ni", "2a", 0, 0, 0], ["Ir", "2a", 0, 0, 0.4978], ["Cu", "2b", 0.5, 0, 0.1645], ["Cu", "2b", 0.5, 0, 0.665], ["Cu", "4c", 0.2493, 0, 0.8313], ["Cu", "4c", 0.2537, 0, 0.3298], ["Cu", "4d", 0, 0.2488, 0.2475], ["Cu", "4e", 0.5, 0.2488, 0.9137], ["Cu", "8f", 0.2525, 0.2475, 0.081]], "relaxed_in": "r²SCAN", "starting_structure": "a calculated one from the Alexandria database"}, "values": {"mean_charges_e": {"Ni": 0.02, "Ir": -0.68, "Cu": 0.05}, "charges_of_unlike_sites_e": {"Cu1": -0.02, "Cu2": 0.0, "Cu3": 0.05, "Cu4": 0.06, "Cu5": 0.1, "Cu6": 0.01, "Cu7": 0.06}, "mean_basin_volumes_Å3": {"Ni": 11.1, "Ir": 17.0, "Cu": 11.3}}, "ground_state": {"method": "r²SCAN", "program": "our DFT code", "energy_above_hull_meV_per_atom": 33, "magnetic_order": "antiferromagnetic", "kind_of_order_is_decided_in_this_method": false}, "notes_on_the_results": {"notes": ["The remaining notes are on the crystal's structure and ground state.", "The magnetic order is undecided, since the lowest states are too close to rank with confidence. Only some starts reach its moments, and DFT often gives such a metal moments that the real one lacks, so this one's may not be real."]}, "run_times": {"this_property": ["Our DFT code, r²SCAN single point with Bader charges (32 atoms, 648 k-points, spin-polarised): 24 min on 16 vCPUs (AMD EPYC)."]}}